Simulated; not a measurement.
{"series": "Water molecules in amorphous Ga–Zn oxide (Ga:Zn = 5:1)", "what_changes": "the site", "about": "These values are gathered from the members' own records, and the series may have further members that aren't given here. A pair of members is compared in the methods that have both. The methods disagree on it if two put it in opposite orders, each by more than any stated margin, and it's otherwise too close to tell if one is within that margin. Signs are counted likewise. A percentage is null where the mean size is within the margin. Agreement between methods doesn't show that they're right.", "quantities": [{"quantity": "the formation energy at charge 0, as two hydroxyls, in eV", "methods_and_checks": ["Plane-wave PAW DFT in our DFT code, in periodic amorphous cells of about 72 metal atoms that a learned potential quenched and r²SCAN relaxed. r²SCAN found the structures, and the hybrids are single points there. DD-PBE0 has 1/ε∞ of exact exchange, and HISS is a double range-separated hybrid. Each site is an O that was chosen beside its cell's widest void. \"HSE06, relaxed\" is no single point, but has each structure converged again in HSE06. At each charge DFT relaxed starting structures about the site. Where a first round of those gave a form of the wanted sort, with an even number of electrons, a learned potential proposed more. The lowest form of that sort was taken, which needn't be the lowest in the cell. Where hops were searched, it then settled, step by step, into any lower minimum that it reaches with its charge kept, either over less than 0.2 eV or, if that minimum is no hop away, by a way no higher than its lowest hop. The film wasn't annealed about it. Only the neutral molecule was searched, whole or split into two hydroxyls. For those, each H in turn was also tried on every O within 6 Å of the chosen one, so they needn't be neighbours. The first starts lay within about 3.5 Å of the chosen O, and were followed wherever they relaxed to. No dispersion correction was added, which would lower a molecule's energy in the film. Its turning and rattling are treated as harmonic vibrations, which is crude in a wide void. A formation energy counts from the free molecule at rest. A site that has no such form, as one that traps nothing, has no value. At 30 sites of ten such defects in three compositions, r²SCAN's search was repeated with up to twice the starts and other random shakes. Of their 55 forms, 51 kept their energy within 0.05 eV. The other four differed by 0.3 to 0.5 eV (20 to 35% of r²SCAN's mean gap), two each way, so a search can miss a lower form. In cells four times as large, relaxed again in r²SCAN at the lower cutoff and with no new search, 55 formation energies moved by 0.13 eV, and 39 levels by 0.12 (root mean squares; both about 9% of that gap). Those of charged added O, of two holes and of two trapped electrons moved by up to 0.5. At the same structures, 16 r²SCAN levels differed in VASP by 0.04 eV, and 47 formation energies by 0.08 (root mean squares; 3 and 6% of that gap). No energy or level of this defect in an amorphous film was compared with a measurement, so those and their trends with composition are unchecked. In crystals, the enthalpies of making Zn(OH)₂, GaOOH and In(OH)₃ from their metals' oxides and water vapour were compared with measured ones, at 298 K and with r²SCAN's harmonic modes. HSE06's were 20% off (0.14 eV for each H₂O; a root mean square), within our bar of 0.2 eV, DD-PBE0's 19%, HISS's 18% and r²SCAN's 6%. HSE06's changes between metals were off by 97% of the measured changes (0.2 eV), which misses our bar of 50%, mostly as it binds GaOOH's water too weakly. The other hybrids' were about as far off, and r²SCAN's by 25%."], "members": [{"member": "cell 1, site 98", "r²SCAN": -0.78, "HSE06": -0.46, "DD-PBE0": -0.55, "HISS": -0.62, "HSE06, relaxed": -0.46}, {"member": "cell 2, site 107", "r²SCAN": -1.25, "HSE06": -0.9, "DD-PBE0": -0.91, "HISS": -0.91, "HSE06, relaxed": -0.93}, {"member": "cell 3, site 112", "r²SCAN": -0.88, "HSE06": -0.6, "DD-PBE0": -0.68, "HISS": -0.85, "HSE06, relaxed": -0.59}, {"member": "cell 4, site 173", "r²SCAN": -0.87, "HSE06": -0.49, "DD-PBE0": -0.51, "HISS": -0.51, "HSE06, relaxed": -0.49}, {"member": "cell 5, site 137", "r²SCAN": -0.22, "HSE06": 0.11, "DD-PBE0": 0.06, "HISS": 0.08, "HSE06, relaxed": 0.12}, {"member": "cell 6, site 99", "r²SCAN": -0.16, "HSE06": 0.19, "DD-PBE0": 0.15, "HISS": 0.07, "HSE06, relaxed": 0.18}, {"member": "cell 7, site 150", "r²SCAN": -0.53, "HSE06": -0.16, "DD-PBE0": -0.19, "HISS": -0.14, "HSE06, relaxed": -0.16}, {"member": "cell 8, site 109", "r²SCAN": -0.34, "HSE06": -0.01, "DD-PBE0": -0.1, "HISS": -0.29, "HSE06, relaxed": -0.01}], "agreement": {"margin": 0.05, "all methods": {"on_each_member's_sign": {"agree": 5, "disagree": 2, "too_close_to_tell": 1}, "on_each_pair's_order": {"agree": 24, "disagree": 2, "too_close_to_tell": 2}}, "HSE06 against r²SCAN": {"on_each_member's_sign": {"agree": 5, "disagree": 2, "too_close_to_tell": 1}, "on_each_pair's_order": {"agree": 26, "disagree": 0, "too_close_to_tell": 2}, "mean_difference": 0.339, "mean_absolute_difference_as_percent_of_the_mean_size": 53.9, "mean_absolute_difference_in_changes_between_members_as_percent_of_their_mean_size": 8.1}, "DD-PBE0 against r²SCAN": {"on_each_member's_sign": {"agree": 6, "disagree": 2}, "on_each_pair's_order": {"agree": 26, "disagree": 0, "too_close_to_tell": 2}, "mean_difference": 0.287, "mean_absolute_difference_as_percent_of_the_mean_size": 45.7, "mean_absolute_difference_in_changes_between_members_as_percent_of_their_mean_size": 15.7}, "HISS against r²SCAN": {"on_each_member's_sign": {"agree": 6, "disagree": 2}, "on_each_pair's_order": {"agree": 24, "disagree": 2, "too_close_to_tell": 2}, "mean_difference": 0.233, "mean_absolute_difference_as_percent_of_the_mean_size": 37.0, "mean_absolute_difference_in_changes_between_members_as_percent_of_their_mean_size": 36.6}, "HSE06, relaxed against r²SCAN": {"on_each_member's_sign": {"agree": 5, "disagree": 2, "too_close_to_tell": 1}, "on_each_pair's_order": {"agree": 26, "disagree": 0, "too_close_to_tell": 2}, "mean_difference": 0.336, "mean_absolute_difference_as_percent_of_the_mean_size": 53.5, "mean_absolute_difference_in_changes_between_members_as_percent_of_their_mean_size": 7.4}}}, {"quantity": "the formation energy at charge 0, as a whole molecule, in eV", "methods_and_checks": ["Plane-wave PAW DFT in our DFT code, in periodic amorphous cells of about 72 metal atoms that a learned potential quenched and r²SCAN relaxed. r²SCAN found the structures, and the hybrids are single points there. DD-PBE0 has 1/ε∞ of exact exchange, and HISS is a double range-separated hybrid. Each site is an O that was chosen beside its cell's widest void. \"HSE06, relaxed\" is no single point, but has each structure converged again in HSE06. At each charge DFT relaxed starting structures about the site. Where a first round of those gave a form of the wanted sort, with an even number of electrons, a learned potential proposed more. The lowest form of that sort was taken, which needn't be the lowest in the cell. Where hops were searched, it then settled, step by step, into any lower minimum that it reaches with its charge kept, either over less than 0.2 eV or, if that minimum is no hop away, by a way no higher than its lowest hop. The film wasn't annealed about it. Only the neutral molecule was searched, whole or split into two hydroxyls. For those, each H in turn was also tried on every O within 6 Å of the chosen one, so they needn't be neighbours. The first starts lay within about 3.5 Å of the chosen O, and were followed wherever they relaxed to. No dispersion correction was added, which would lower a molecule's energy in the film. Its turning and rattling are treated as harmonic vibrations, which is crude in a wide void. A formation energy counts from the free molecule at rest. A site that has no such form, as one that traps nothing, has no value. At 30 sites of ten such defects in three compositions, r²SCAN's search was repeated with up to twice the starts and other random shakes. Of their 55 forms, 51 kept their energy within 0.05 eV. The other four differed by 0.3 to 0.5 eV (20 to 35% of r²SCAN's mean gap), two each way, so a search can miss a lower form. In cells four times as large, relaxed again in r²SCAN at the lower cutoff and with no new search, 55 formation energies moved by 0.13 eV, and 39 levels by 0.12 (root mean squares; both about 9% of that gap). Those of charged added O, of two holes and of two trapped electrons moved by up to 0.5. At the same structures, 16 r²SCAN levels differed in VASP by 0.04 eV, and 47 formation energies by 0.08 (root mean squares; 3 and 6% of that gap). No energy or level of this defect in an amorphous film was compared with a measurement, so those and their trends with composition are unchecked. In crystals, the enthalpies of making Zn(OH)₂, GaOOH and In(OH)₃ from their metals' oxides and water vapour were compared with measured ones, at 298 K and with r²SCAN's harmonic modes. HSE06's were 20% off (0.14 eV for each H₂O; a root mean square), within our bar of 0.2 eV, DD-PBE0's 19%, HISS's 18% and r²SCAN's 6%. HSE06's changes between metals were off by 97% of the measured changes (0.2 eV), which misses our bar of 50%, mostly as it binds GaOOH's water too weakly. The other hybrids' were about as far off, and r²SCAN's by 25%."], "members": [{"member": "cell 1, site 98", "r²SCAN": -0.39, "HSE06": -0.07, "DD-PBE0": -0.1, "HISS": -0.14, "HSE06, relaxed": -0.07}, {"member": "cell 2, site 107", "r²SCAN": -1.32, "HSE06": -1.1, "DD-PBE0": -1.19, "HISS": -1.36, "HSE06, relaxed": -1.1}, {"member": "cell 3, site 112", "r²SCAN": -0.88, "HSE06": -0.57, "DD-PBE0": -0.64, "HISS": -0.78, "HSE06, relaxed": -0.56}, {"member": "cell 4, site 173", "r²SCAN": -0.63, "HSE06": -0.32, "DD-PBE0": -0.35, "HISS": -0.41, "HSE06, relaxed": -0.32}, {"member": "cell 5, site 137", "r²SCAN": -0.57, "HSE06": -0.33, "DD-PBE0": -0.43, "HISS": -0.55, "HSE06, relaxed": -0.32}, {"member": "cell 6, site 99", "r²SCAN": -0.12, "HSE06": 0.22, "DD-PBE0": 0.18, "HISS": 0.14, "HSE06, relaxed": 0.21}, {"member": "cell 7, site 150", "r²SCAN": -0.35, "HSE06": 0.01, "DD-PBE0": 0.0, "HISS": 0.04, "HSE06, relaxed": 0.01}, {"member": "cell 8, site 109", "r²SCAN": -0.46, "HSE06": -0.1, "DD-PBE0": -0.13, "HISS": -0.17, "HSE06, relaxed": -0.1}], "agreement": {"margin": 0.05, "all methods": {"on_each_member's_sign": {"agree": 6, "disagree": 1, "too_close_to_tell": 1}, "on_each_pair's_order": {"agree": 25, "disagree": 1, "too_close_to_tell": 2}}, "HSE06 against r²SCAN": {"on_each_member's_sign": {"agree": 6, "disagree": 1, "too_close_to_tell": 1}, "on_each_pair's_order": {"agree": 25, "disagree": 0, "too_close_to_tell": 3}, "mean_difference": 0.307, "mean_absolute_difference_as_percent_of_the_mean_size": 52.1, "mean_absolute_difference_in_changes_between_members_as_percent_of_their_mean_size": 14.1}, "DD-PBE0 against r²SCAN": {"on_each_member's_sign": {"agree": 6, "disagree": 1, "too_close_to_tell": 1}, "on_each_pair's_order": {"agree": 25, "disagree": 1, "too_close_to_tell": 2}, "mean_difference": 0.258, "mean_absolute_difference_as_percent_of_the_mean_size": 43.6, "mean_absolute_difference_in_changes_between_members_as_percent_of_their_mean_size": 22.6}, "HISS against r²SCAN": {"on_each_member's_sign": {"agree": 6, "disagree": 1, "too_close_to_tell": 1}, "on_each_pair's_order": {"agree": 25, "disagree": 1, "too_close_to_tell": 2}, "mean_difference": 0.186, "mean_absolute_difference_as_percent_of_the_mean_size": 33.3, "mean_absolute_difference_in_changes_between_members_as_percent_of_their_mean_size": 41.0}, "HSE06, relaxed against r²SCAN": {"on_each_member's_sign": {"agree": 6, "disagree": 1, "too_close_to_tell": 1}, "on_each_pair's_order": {"agree": 25, "disagree": 0, "too_close_to_tell": 3}, "mean_difference": 0.309, "mean_absolute_difference_as_percent_of_the_mean_size": 52.3, "mean_absolute_difference_in_changes_between_members_as_percent_of_their_mean_size": 13.4}}}, {"quantity": "the energy of the lowest two hydroxyls over the lowest whole molecule's, in eV", "methods_and_checks": ["Plane-wave PAW DFT in our DFT code, in periodic amorphous cells of about 72 metal atoms that a learned potential quenched and r²SCAN relaxed. r²SCAN found the structures, and the hybrids are single points there. DD-PBE0 has 1/ε∞ of exact exchange, and HISS is a double range-separated hybrid. Each site is an O that was chosen beside its cell's widest void. \"HSE06, relaxed\" is no single point, but has each structure converged again in HSE06. At each charge DFT relaxed starting structures about the site. Where a first round of those gave a form of the wanted sort, with an even number of electrons, a learned potential proposed more. The lowest form of that sort was taken, which needn't be the lowest in the cell. Where hops were searched, it then settled, step by step, into any lower minimum that it reaches with its charge kept, either over less than 0.2 eV or, if that minimum is no hop away, by a way no higher than its lowest hop. The film wasn't annealed about it. Only the neutral molecule was searched, whole or split into two hydroxyls. For those, each H in turn was also tried on every O within 6 Å of the chosen one, so they needn't be neighbours. The first starts lay within about 3.5 Å of the chosen O, and were followed wherever they relaxed to. No dispersion correction was added, which would lower a molecule's energy in the film. Its turning and rattling are treated as harmonic vibrations, which is crude in a wide void. A formation energy counts from the free molecule at rest. A site that has no such form, as one that traps nothing, has no value. At 30 sites of ten such defects in three compositions, r²SCAN's search was repeated with up to twice the starts and other random shakes. Of their 55 forms, 51 kept their energy within 0.05 eV. The other four differed by 0.3 to 0.5 eV (20 to 35% of r²SCAN's mean gap), two each way, so a search can miss a lower form. In cells four times as large, relaxed again in r²SCAN at the lower cutoff and with no new search, 55 formation energies moved by 0.13 eV, and 39 levels by 0.12 (root mean squares; both about 9% of that gap). Those of charged added O, of two holes and of two trapped electrons moved by up to 0.5. At the same structures, 16 r²SCAN levels differed in VASP by 0.04 eV, and 47 formation energies by 0.08 (root mean squares; 3 and 6% of that gap). No energy or level of this defect in an amorphous film was compared with a measurement, so those and their trends with composition are unchecked. In crystals, the enthalpies of making Zn(OH)₂, GaOOH and In(OH)₃ from their metals' oxides and water vapour were compared with measured ones, at 298 K and with r²SCAN's harmonic modes. HSE06's were 20% off (0.14 eV for each H₂O; a root mean square), within our bar of 0.2 eV, DD-PBE0's 19%, HISS's 18% and r²SCAN's 6%. HSE06's changes between metals were off by 97% of the measured changes (0.2 eV), which misses our bar of 50%, mostly as it binds GaOOH's water too weakly. The other hybrids' were about as far off, and r²SCAN's by 25%."], "members": [{"member": "cell 1, site 98", "r²SCAN": -0.39, "HSE06": -0.4, "DD-PBE0": -0.45, "HISS": -0.48, "HSE06, relaxed": -0.39}, {"member": "cell 2, site 107", "r²SCAN": 0.07, "HSE06": 0.2, "DD-PBE0": 0.28, "HISS": 0.44, "HSE06, relaxed": 0.16}, {"member": "cell 3, site 112", "r²SCAN": 0.0, "HSE06": -0.03, "DD-PBE0": -0.04, "HISS": -0.07, "HSE06, relaxed": -0.03}, {"member": "cell 4, site 173", "r²SCAN": -0.24, "HSE06": -0.17, "DD-PBE0": -0.15, "HISS": -0.09, "HSE06, relaxed": -0.17}, {"member": "cell 5, site 137", "r²SCAN": 0.35, "HSE06": 0.44, "DD-PBE0": 0.5, "HISS": 0.63, "HSE06, relaxed": 0.44}, {"member": "cell 6, site 99", "r²SCAN": -0.05, "HSE06": -0.03, "DD-PBE0": -0.03, "HISS": -0.06, "HSE06, relaxed": -0.03}, {"member": "cell 7, site 150", "r²SCAN": -0.17, "HSE06": -0.17, "DD-PBE0": -0.19, "HISS": -0.18, "HSE06, relaxed": -0.17}, {"member": "cell 8, site 109", "r²SCAN": 0.11, "HSE06": 0.09, "DD-PBE0": 0.04, "HISS": -0.12, "HSE06, relaxed": 0.09}], "agreement": {"margin": 0.05, "all methods": {"on_each_member's_sign": {"agree": 5, "disagree": 1, "too_close_to_tell": 2}, "on_each_pair's_order": {"agree": 20, "disagree": 2, "too_close_to_tell": 6}}, "HSE06 against r²SCAN": {"on_each_member's_sign": {"agree": 6, "disagree": 0, "too_close_to_tell": 2}, "on_each_pair's_order": {"agree": 25, "disagree": 0, "too_close_to_tell": 3}, "mean_difference": 0.0312, "mean_absolute_difference_as_percent_of_the_mean_size": 26.8, "mean_absolute_difference_in_changes_between_members_as_percent_of_their_mean_size": 25.1}, "DD-PBE0 against r²SCAN": {"on_each_member's_sign": {"agree": 5, "disagree": 0, "too_close_to_tell": 3}, "on_each_pair's_order": {"agree": 25, "disagree": 0, "too_close_to_tell": 3}, "mean_difference": 0.035, "mean_absolute_difference_as_percent_of_the_mean_size": 47.8, "mean_absolute_difference_in_changes_between_members_as_percent_of_their_mean_size": 44.7}, "HISS against r²SCAN": {"on_each_member's_sign": {"agree": 5, "disagree": 1, "too_close_to_tell": 2}, "on_each_pair's_order": {"agree": 20, "disagree": 2, "too_close_to_tell": 6}, "mean_difference": 0.0488, "mean_absolute_difference_as_percent_of_the_mean_size": 87.7, "mean_absolute_difference_in_changes_between_members_as_percent_of_their_mean_size": 87.1}, "HSE06, relaxed against r²SCAN": {"on_each_member's_sign": {"agree": 6, "disagree": 0, "too_close_to_tell": 2}, "on_each_pair's_order": {"agree": 25, "disagree": 0, "too_close_to_tell": 3}, "mean_difference": 0.0275, "mean_absolute_difference_as_percent_of_the_mean_size": 23.2, "mean_absolute_difference_in_changes_between_members_as_percent_of_their_mean_size": 21.0}}}]}